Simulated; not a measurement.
{"formula": "Rb2VBr2Cl4", "space_group": "I4/mmm", "property": "magnetic ground state among collinear orders", "method": {"name": "r²SCAN+U+rVV10 (U = 1 eV on V)", "program": "dft", "known_error": "On oxides and halides with a U in our tests, it told rightly whether a magnet has a net moment or is an antiferromagnet in 158 of 184, missed measured ordered moments by 0.3 μB on average, and gave an order to 10 of 11 that really have none. Its competing phases and elements may have used any of our builds. Put on one zero, their energies agreed within 0.13 meV per atom in nine of ten, but about one magnetic run in fifty ended in another state."}, "notes": ["The moments are spins alone, and a site's is that within a sphere whose radius is about 0.4 of its atom's shortest bond.", "In our tests on five chlorides and bromides, the gap in r²SCAN with a U was up to 1.5 eV too narrow.", "A U can give moments to a compound with one d electron that really has none, as it does the metal SrVO₃, and VO₂, whose ions really pair."], "caution": "Some of these results are doubtful; see the notes after them.", "structure": {"cell": {"a": 7.039, "c": 10.101}, "sites": [["Rb", "4d", 0, 0.5, 0.25], ["V", "2a", 0, 0, 0], ["Br", "4e", 0, 0, 0.2482], ["Cl", "8h", 0.2317, 0.2317, 0]], "relaxed_in": "r²SCAN+U+rVV10 (U = 1 eV on V)", "starting_structure": "a calculated one from the Alexandria database"}, "values": {"magnetic_order": "ferromagnetic", "kind_of_order_is_decided_in_this_method": false, "net_moment_μB_per_formula_unit": 1.0, "magnetisation_T": 0.047, "site_moments_μB": {"V": 0.98}, "list_of_orders": [{"order": "parallel spins", "energy_meV_per_magnetic_atom": 0}, {"order": "spins opposed in all of the V–V pairs at 7.04 Å and half at 7.09 Å", "energy_meV_per_magnetic_atom": 0.4}, {"order": "spins opposed in half of the V–V pairs at 7.04 Å and half at 7.09 Å", "energy_meV_per_magnetic_atom": 0.4}, {"order": "spins opposed in none of the V–V pairs at 7.04 Å and all at 7.09 Å", "energy_meV_per_magnetic_atom": 1.0}]}, "ground_state": {"method": "r²SCAN+U+rVV10", "program": "dft", "energy_above_hull_meV_per_atom": 14}, "notes_on_the_results": {"notes": ["By their coarse meshes of k-points, the list's energies can be several meV off.", "The magnetic order is undecided, since the lowest states are too close to rank with confidence. One of them has opposed spins and no net moment, and the values are for another. The spins lie 7.0 Å or more apart and hardly couple, so they would be paramagnetic at all but the lowest temperatures.", "This is the lowest state found from five collinear starts. The list's distances and energies, per V, are from rougher runs with fewer k-points, on the structure relaxed from parallel spins. With the full k-points, and relaxed only where that promised a gain, the best other state lies 0.4 meV per V higher. The gap depends on the order: in r²SCAN+U+rVV10 and on the same k-points, another state, with opposed spins and no net moment, has a gap that is 0.23 eV wider. The list leaves out the state without moments, which lies at +826.", "The electrons with a U may settle in several states, and this is the lowest that a search found in this cell. The orbitals with a U have less symmetry than the starting structure, and the atoms were free to follow. A run that starts from free atoms' orbitals, with high parallel spins, ends instead in a metal. That lies 30 meV per atom above the lowest state that a search of the orbitals finds, with both on a starting guess that a learned potential had relaxed and DFT hadn't."]}}